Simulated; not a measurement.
{"material": "amorphous Y₀.₆Dy₀.₄O₁.₂₉N₀.₁₄ on GaN", "family": "amorphous insulators on GaN and silicon carbide", "design": {"channel": "GaN", "host": "Y", "guest": "Dy", "share": 0.4, "nitrogen": 0.1}, "what": "one periodic stack of amorphous Y₀.₆Dy₀.₄O₁.₂₉N₀.₁₄ and GaN(0001), with two interfaces", "formula": "Dy17Ga120Y26H18N127O63", "method": "Quenched from the melt with the learned potential PET-MAD, and partly relaxed in r²SCAN (our DFT code) with the channel's inner planes held. The barriers use this stack's line-up, HSE06 edges for the channel, and dielectric-dependent PBE0 edges for the vibrating glass. The channel is two mirrored halves, whose backs are capped with hydrogen and face each other across a gap.", "check_against_measurements": {"summary": "Barriers for holes were compared with 18 photoemission values from three groups, mostly of simple oxides on GaN. A change of insulator within one group's values was 0.63 eV off, against 1.03 eV for predicting no change, but among the metal oxides alone it was hardly better than predicting no change. Barriers for electrons failed the same check (1.6 eV off, no better than no change), and oxynitrides, the interface's own dipole and the other properties are unchecked.", "properties": {"barrier for holes": {"bar": "missed, with an error in a change of 0.63 eV, where 0.5 was allowed and predicting no change gives 1.03", "least_change_taken_as_resolved": "0.65 eV"}}, "failed": {"barrier for electrons": "an error in a change of 1.63 eV, against a bar of 0.50 and 1.60 for predicting no change"}}, "known_limit": "Against 12 measured cases on GaN and SiC, ten of this method's conduction edges were within about 0.8 eV, as often high as low. MgO's was about 3 eV too low, and that of an oxide of Al and Ti 1.5 eV too high. So a change in the barrier for electrons between insulators was no better than predicting none. Where our DFT code holds a lanthanide's 4f shell in the core, it uses pslibrary's PAW files with an added f projector. That projector was set by agreement with VASP, so a repeat in VASP isn't wholly independent.", "caveats": ["The learned potential treated Dy as Y. DFT has Dy with its 4f shell in the core, so the edges leave out any 4f levels.", "By our own rule, a cell is partly crystallised if its cations' strongest Bragg peak is over half a perfect crystal's. Glassy ones have 0.15 to 0.4 of it, and some lie between.", "The hybrid's gaps of these glasses can miss those of real films by about 2 eV either way. Silica's is 9.9 eV against a measured 8.9 (Afanas'ev and Stesmans, 2000), and MgO's barriers on GaN are 2.3 eV for holes and 0.1 for electrons, against a measured 1.2 and 2.8 (Supardan and colleagues, 2019)."], "quench_ps": 13.8, "partly_crystallised": false, "strongest_bragg_peak_of_the_cations": 0.213, "barriers_ev": {"electrons": 1.506, "holes": -0.581}, "r2scan_gap_at_one_k_point_ev": 1.026, "largest_force_left_ev_angstrom": 0.109, "structure_from_learned_potential": {"lattice_angstrom": [[9.567, 5.524, 0.0], [-9.567, 5.524, 0.0], [0.0, 0.0, 48.521]], "sites_fractional": [["Ga", 0.0082, 0.5009, 0.5781], ["Ga", 0.1727, 0.8269, 0.5794], ["Ga", 0.0023, 0.9969, 0.5779], ["Ga", 0.1615, 0.3286, 0.5769], ["Ga", 0.337, 0.6604, 0.5789], ["Ga", 0.332, 0.1666, 0.5794], ["Ga", 0.498, 0.4962, 0.5752], ["Ga", 0.6686, 0.8279, 0.58], ["Ga", 0.5023, 0.0081, 0.5803], ["Ga", 0.6696, 0.3386, 0.5798], ["Ga", 0.8371, 0.6661, 0.5694], ["Ga", 0.8324, 0.1669, 0.5789], ["N", 0.1726, 0.6652, 0.5646], ["N", 0.3328, 0.9993, 0.5661], ["N", 0.1665, 0.1631, 0.5645], ["N", 0.331, 0.4939, 0.5636], ["N", 0.5034, 0.8359, 0.5673], ["N", 0.5014, 0.3293, 0.565], ["N", 0.6687, 0.6651, 0.564], ["N", 0.8335, 0.9978, 0.5662], ["N", 0.6692, 0.172, 0.5656], ["N", 0.8377, 0.499, 0.5648], ["N", 0.0065, 0.8319, 0.5649], ["N", 0.9968, 0.3308, 0.5643], ["Ga", 0.1678, 0.6667, 0.5248], ["Ga", 0.3338, 0.0002, 0.5255], ["Ga", 0.1675, 0.1667, 0.5246], ["Ga", 0.3321, 0.4994, 0.5241], ["Ga", 0.5001, 0.8341, 0.526], ["Ga", 0.5, 0.3316, 0.5248], ["Ga", 0.6651, 0.6672, 0.5233], ["Ga", 0.8331, 0.0, 0.5254], ["Ga", 0.6668, 0.167, 0.5253], ["Ga", 0.8336, 0.4968, 0.5238], ["Ga", 0.0037, 0.8358, 0.5238], ["Ga", 0.9993, 0.3326, 0.5245], ["N", 0.0, 0.5, 0.5115], ["N", 0.1667, 0.8333, 0.5115], ["N", 0.0, 0.0, 0.5115], ["N", 0.1667, 0.3333, 0.5115], ["N", 0.3333, 0.6667, 0.5115], ["N", 0.3333, 0.1667, 0.5115], ["N", 0.5, 0.5, 0.5115], ["N", 0.6667, 0.8333, 0.5115], ["N", 0.5, 0.0, 0.5115], ["N", 0.6667, 0.3333, 0.5115], ["N", 0.8333, 0.6667, 0.5115], ["N", 0.8333, 0.1667, 0.5115], ["Ga", 0.0, 0.5, 0.4712], ["Ga", 0.1667, 0.8333, 0.4712], ["Ga", 0.0, 0.0, 0.4712], ["Ga", 0.1667, 0.3333, 0.4712], ["Ga", 0.3333, 0.6667, 0.4712], ["Ga", 0.3333, 0.1667, 0.4712], ["Ga", 0.5, 0.5, 0.4712], ["Ga", 0.6667, 0.8333, 0.4712], ["Ga", 0.5, 0.0, 0.4712], ["Ga", 0.6667, 0.3333, 0.4712], ["Ga", 0.8333, 0.6667, 0.4712], ["Ga", 0.8333, 0.1667, 0.4712], ["N", 0.1667, 0.6667, 0.458], ["N", 0.3333, 1.0, 0.458], ["N", 0.1667, 0.1667, 0.458], ["N", 0.3333, 0.5, 0.458], ["N", 0.5, 0.8333, 0.458], ["N", 0.5, 0.3333, 0.458], ["N", 0.6667, 0.6667, 0.458], ["N", 0.8333, 1.0, 0.458], ["N", 0.6667, 0.1667, 0.458], ["N", 0.8333, 0.5, 0.458], ["N", 0.0, 0.8333, 0.458], ["N", 1.0, 0.3333, 0.458], ["Ga", 0.1667, 0.6667, 0.4177], ["Ga", 0.3333, 1.0, 0.4177], ["Ga", 0.1667, 0.1667, 0.4177], ["Ga", 0.3333, 0.5, 0.4177], ["Ga", 0.5, 0.8333, 0.4177], ["Ga", 0.5, 0.3333, 0.4177], ["Ga", 0.6667, 0.6667, 0.4177], ["Ga", 0.8333, 1.0, 0.4177], ["Ga", 0.6667, 0.1667, 0.4177], ["Ga", 0.8333, 0.5, 0.4177], ["Ga", 0.0, 0.8333, 0.4177], ["Ga", 1.0, 0.3333, 0.4177], ["N", 0.0, 0.5, 0.4045], ["N", 0.1667, 0.8333, 0.4045], ["N", 0.0, 0.0, 0.4045], ["N", 0.1667, 0.3333, 0.4045], ["N", 0.3333, 0.6667, 0.4045], ["N", 0.3333, 0.1667, 0.4045], ["N", 0.5, 0.5, 0.4045], ["N", 0.6667, 0.8333, 0.4045], ["N", 0.5, 0.0, 0.4045], ["N", 0.6667, 0.3333, 0.4045], ["N", 0.8333, 0.6667, 0.4045], ["N", 0.8333, 0.1667, 0.4045], ["Ga", 0.0, 0.5, 0.3641], ["Ga", 0.1667, 0.8333, 0.3641], ["Ga", 0.0, 0.0, 0.3641], ["Ga", 0.1667, 0.3333, 0.3641], ["Ga", 0.3333, 0.6667, 0.3641], ["Ga", 0.3333, 0.1667, 0.3641], ["Ga", 0.5, 0.5, 0.3641], ["Ga", 0.6667, 0.8333, 0.3641], ["Ga", 0.5, 0.0, 0.3641], ["Ga", 0.6667, 0.3333, 0.3641], ["Ga", 0.8333, 0.6667, 0.3641], ["Ga", 0.8333, 0.1667, 0.3641], ["N", 0.1667, 0.6667, 0.351], ["N", 0.3333, 1.0, 0.351], ["N", 0.1667, 0.1667, 0.351], ["N", 0.3333, 0.5, 0.351], ["N", 0.5, 0.8333, 0.351], ["N", 0.5, 0.3333, 0.351], ["N", 0.6667, 0.6667, 0.351], ["N", 0.8333, 1.0, 0.351], ["N", 0.6667, 0.1667, 0.351], ["N", 0.8333, 0.5, 0.351], ["N", 0.0, 0.8333, 0.351], ["N", 1.0, 0.3333, 0.351], ["H", 0.3333, 1.0, 0.3299], ["H", 0.1667, 0.1667, 0.3299], ["H", 0.3333, 0.5, 0.3299], ["H", 0.5, 0.8333, 0.3299], ["H", 0.6667, 0.6667, 0.3299], ["H", 0.6667, 0.1667, 0.3299], ["H", 0.8333, 0.5, 0.3299], ["H", 0.0, 0.8333, 0.3299], ["H", 1.0, 0.3333, 0.3299], ["Ga", 0.0022, 0.5051, 0.0064], ["Ga", 0.1661, 0.8376, 0.9998], ["Ga", 0.0098, 0.0112, 0.0005], ["Ga", 0.1759, 0.3445, 0.0002], ["Ga", 0.3396, 0.6743, 0.9975], ["Ga", 0.3368, 0.1702, 0.0059], ["Ga", 0.5021, 0.5036, 0.998], ["Ga", 0.6681, 0.8388, 0.0066], ["Ga", 0.5036, 0.0163, 0.9958], ["Ga", 0.6732, 0.3414, 0.9962], ["Ga", 0.8362, 0.6791, 0.9984], ["Ga", 0.8328, 0.1724, 0.9977], ["N", 0.1721, 0.6717, 0.0128], ["N", 0.3329, 0.0015, 0.0139], ["N", 0.174, 0.1781, 0.0148], ["N", 0.3416, 0.5115, 0.0132], ["N", 0.5024, 0.8447, 0.012], ["N", 0.5062, 0.3387, 0.0122], ["N", 0.6665, 0.6697, 0.0134], ["N", 0.8376, 0.0074, 0.0125], ["N", 0.6715, 0.1766, 0.0124], ["N", 0.8361, 0.5103, 0.0124], ["N", 0.0018, 0.8403, 0.0136], ["N", 0.0018, 0.3362, 0.0129], ["Ga", 0.1692, 0.6687, 0.0538], ["Ga", 0.3337, 0.9991, 0.0539], ["Ga", 0.167, 0.168, 0.0546], ["Ga", 0.3351, 0.502, 0.053], ["Ga", 0.4983, 0.835, 0.0532], ["Ga", 0.5026, 0.3354, 0.0534], ["Ga", 0.6665, 0.6654, 0.0539], ["Ga", 0.8354, 0.0027, 0.0538], ["Ga", 0.667, 0.1678, 0.0523], ["Ga", 0.8316, 0.5008, 0.0535], ["Ga", 0.0001, 0.8337, 0.0533], ["Ga", 0.9998, 0.3319, 0.0538], ["N", 0.0, 0.5, 0.0667], ["N", 0.1667, 0.8333, 0.0667], ["N", 0.0, 0.0, 0.0667], ["N", 0.1667, 0.3333, 0.0667], ["N", 0.3333, 0.6667, 0.0667], ["N", 0.3333, 0.1667, 0.0667], ["N", 0.5, 0.5, 0.0667], ["N", 0.6667, 0.8333, 0.0667], ["N", 0.5, 0.0, 0.0667], ["N", 0.6667, 0.3333, 0.0667], ["N", 0.8333, 0.6667, 0.0667], ["N", 0.8333, 0.1667, 0.0667], ["Ga", 0.0, 0.5, 0.1071], ["Ga", 0.1667, 0.8333, 0.1071], ["Ga", 0.0, 0.0, 0.1071], ["Ga", 0.1667, 0.3333, 0.1071], ["Ga", 0.3333, 0.6667, 0.1071], ["Ga", 0.3333, 0.1667, 0.1071], ["Ga", 0.5, 0.5, 0.1071], ["Ga", 0.6667, 0.8333, 0.1071], ["Ga", 0.5, 0.0, 0.1071], ["Ga", 0.6667, 0.3333, 0.1071], ["Ga", 0.8333, 0.6667, 0.1071], ["Ga", 0.8333, 0.1667, 0.1071], ["N", 0.1667, 0.6667, 0.1202], ["N", 0.3333, 1.0, 0.1202], ["N", 0.1667, 0.1667, 0.1202], ["N", 0.3333, 0.5, 0.1202], ["N", 0.5, 0.8333, 0.1202], ["N", 0.5, 0.3333, 0.1202], ["N", 0.6667, 0.6667, 0.1202], ["N", 0.8333, 1.0, 0.1202], ["N", 0.6667, 0.1667, 0.1202], ["N", 0.8333, 0.5, 0.1202], ["N", 0.0, 0.8333, 0.1202], ["N", 1.0, 0.3333, 0.1202], ["Ga", 0.1667, 0.6667, 0.1606], ["Ga", 0.3333, 1.0, 0.1606], ["Ga", 0.1667, 0.1667, 0.1606], ["Ga", 0.3333, 0.5, 0.1606], ["Ga", 0.5, 0.8333, 0.1606], ["Ga", 0.5, 0.3333, 0.1606], ["Ga", 0.6667, 0.6667, 0.1606], ["Ga", 0.8333, 1.0, 0.1606], ["Ga", 0.6667, 0.1667, 0.1606], ["Ga", 0.8333, 0.5, 0.1606], ["Ga", 0.0, 0.8333, 0.1606], ["Ga", 1.0, 0.3333, 0.1606], ["N", 0.0, 0.5, 0.1738], ["N", 0.1667, 0.8333, 0.1738], ["N", 0.0, 0.0, 0.1738], ["N", 0.1667, 0.3333, 0.1738], ["N", 0.3333, 0.6667, 0.1738], ["N", 0.3333, 0.1667, 0.1738], ["N", 0.5, 0.5, 0.1738], ["N", 0.6667, 0.8333, 0.1738], ["N", 0.5, 0.0, 0.1738], ["N", 0.6667, 0.3333, 0.1738], ["N", 0.8333, 0.6667, 0.1738], ["N", 0.8333, 0.1667, 0.1738], ["Ga", 0.0, 0.5, 0.2141], ["Ga", 0.1667, 0.8333, 0.2141], ["Ga", 0.0, 0.0, 0.2141], ["Ga", 0.1667, 0.3333, 0.2141], ["Ga", 0.3333, 0.6667, 0.2141], ["Ga", 0.3333, 0.1667, 0.2141], ["Ga", 0.5, 0.5, 0.2141], ["Ga", 0.6667, 0.8333, 0.2141], ["Ga", 0.5, 0.0, 0.2141], ["Ga", 0.6667, 0.3333, 0.2141], ["Ga", 0.8333, 0.6667, 0.2141], ["Ga", 0.8333, 0.1667, 0.2141], ["N", 0.1667, 0.6667, 0.2273], ["N", 0.3333, 1.0, 0.2273], ["N", 0.1667, 0.1667, 0.2273], ["N", 0.3333, 0.5, 0.2273], ["N", 0.5, 0.8333, 0.2273], ["N", 0.5, 0.3333, 0.2273], ["N", 0.6667, 0.6667, 0.2273], ["N", 0.8333, 1.0, 0.2273], ["N", 0.6667, 0.1667, 0.2273], ["N", 0.8333, 0.5, 0.2273], ["N", 0.0, 0.8333, 0.2273], ["N", 1.0, 0.3333, 0.2273], ["H", 0.3333, 1.0, 0.2483], ["H", 0.1667, 0.1667, 0.2483], ["H", 0.3333, 0.5, 0.2483], ["H", 0.5, 0.8333, 0.2483], ["H", 0.6667, 0.6667, 0.2483], ["H", 0.6667, 0.1667, 0.2483], ["H", 0.8333, 0.5, 0.2483], ["H", 0.0, 0.8333, 0.2483], ["H", 1.0, 0.3333, 0.2483], ["O", 0.7188, 0.1696, 0.7454], ["O", 0.2254, 0.6919, 0.8965], ["Dy", 0.0853, 0.4591, 0.8847], ["Dy", 0.1961, 0.3468, 0.7019], ["O", 0.5784, 0.3481, 0.7763], ["Dy", 0.4042, 0.8556, 0.8724], ["Y", 0.6904, 0.5392, 0.9316], ["O", 0.4218, 0.0615, 0.8584], ["O", 0.6507, 0.4859, 0.8509], ["O", 0.201, 0.1527, 0.7945], ["N", 0.2552, 0.6923, 0.783], ["Y", 0.8287, 0.8804, 0.6961], ["O", 0.3919, 0.03, 0.7918], ["O", 0.0153, 0.5053, 0.6157], ["O", 0.8247, 0.1658, 0.6178], ["O", 0.1542, 0.8246, 0.9626], ["O", 0.1318, 0.2995, 0.6141], ["O", 0.3253, 0.1739, 0.618], ["O", 0.3519, 0.6896, 0.9596], ["Y", 0.2185, 0.5286, 0.7535], ["O", 0.7335, 0.7431, 0.7357], ["O", 0.7193, 0.71, 0.8054], ["O", 0.8632, 0.3069, 0.898], ["O", 0.7621, 0.855, 0.8656], ["O", 0.2088, 0.2022, 0.7336], ["Dy", 0.366, 0.2006, 0.7641], ["O", 0.5881, 0.3042, 0.9033], ["Dy", 0.0093, 0.668, 0.7035], ["Dy", 0.0377, 0.1723, 0.7607], ["Y", 0.414, 0.8438, 0.8085], ["O", 0.1904, 0.3635, 0.9635], ["O", 0.0559, 0.8449, 0.7371], ["O", 0.7068, 0.3774, 0.9593], ["Dy", 0.7187, 0.5051, 0.8083], ["Y", 0.8813, 0.7801, 0.7697], ["O", 0.0162, 0.8546, 0.6785], ["O", 0.5141, 0.4117, 0.6642], ["Y", 0.5069, 0.223, 0.6452], ["Y", 0.3678, 0.1609, 0.8898], ["Y", 0.6604, 0.6048, 0.6408], ["O", 0.1838, 0.3649, 0.9082], ["O", 0.2172, 0.9502, 0.9067], ["Y", 0.5915, 0.6393, 0.8612], ["Y", 0.1895, 0.0368, 0.7065], ["O", 0.3291, 0.6198, 0.6154], ["Dy", 0.0576, 0.7451, 0.8778], ["Dy", 0.9781, 0.1213, 0.6391], ["O", 0.3398, 0.0573, 0.6718], ["N", 0.2187, 0.6962, 0.7191], ["Dy", 0.145, 0.2808, 0.8249], ["Y", 0.9933, 0.0224, 0.8704], ["Dy", 0.6772, 0.1995, 0.9332], ["Y", 0.4904, 0.025, 0.6994], ["Y", 0.7461, 0.3606, 0.8665], ["Y", 0.8311, 0.3238, 0.7133], ["Y", 0.602, 0.5384, 0.7153], ["Y", 0.4106, 0.6925, 0.6984], ["Dy", 0.0821, 0.581, 0.8166], ["O", 0.6408, 0.6862, 0.6805], ["Y", 0.3588, 0.5223, 0.9352], ["N", 0.4929, 0.047, 0.959], ["Dy", 0.6362, 0.1836, 0.7868], ["O", 0.5225, 0.0513, 0.6175], ["O", 0.0492, 0.0479, 0.9645], ["O", 0.2665, 0.509, 0.6687], ["Y", 0.3181, 0.396, 0.6381], ["O", 0.6918, 0.3845, 0.6184], ["O", 0.8363, 0.1771, 0.9598], ["O", 0.2319, 0.1773, 0.8571], ["O", 0.5012, 0.4971, 0.6125], ["O", 0.6721, 0.213, 0.6757], ["O", 0.4212, 0.8354, 0.6646], ["Dy", 0.7066, 0.9566, 0.75], ["O", 0.8246, 0.7083, 0.9618], ["O", 0.0391, 0.3535, 0.7275], ["O", 0.5122, 0.79, 0.8426], ["O", 0.2352, 0.7947, 0.8375], ["O", 0.5466, 0.9488, 0.9071], ["O", 0.7982, 0.0032, 0.6653], ["O", 0.1787, 0.811, 0.6176], ["O", 0.6698, 0.7998, 0.6176], ["O", 0.1048, 0.3632, 0.7858], ["O", 0.9615, 0.5403, 0.8577], ["O", 0.0458, 0.8863, 0.8481], ["Y", 0.3328, 0.8604, 0.9377], ["O", 0.156, 0.1861, 0.6691], ["Dy", 0.2005, 0.6441, 0.6431], ["Y", 0.6119, 0.9388, 0.6398], ["N", 0.3871, 0.5109, 0.7256], ["O", 0.9739, 0.4954, 0.6737], ["O", 0.5666, 0.8908, 0.7161], ["O", 0.8008, 0.5046, 0.7182], ["N", 0.9278, 0.9998, 0.9134], ["Y", 0.6981, 0.8699, 0.9091], ["Dy", 0.7576, 0.9181, 0.8205], ["Dy", 0.2441, 0.8455, 0.753], ["O", 0.6308, 0.9758, 0.7922], ["O", 0.5092, 0.4983, 0.9606], ["O", 0.942, 0.1168, 0.836], ["O", 0.8937, 0.6847, 0.9078], ["N", 0.3662, 0.0551, 0.7313], ["N", 0.5628, 0.6323, 0.9061], ["Y", 0.0221, 0.2, 0.9377], ["O", 0.1645, 0.4665, 0.8434], ["Y", 0.1708, 0.97, 0.6406], ["O", 0.9338, 0.631, 0.7917], ["Y", 0.0087, 0.8696, 0.9375], ["Y", 0.8486, 0.3562, 0.6405], ["Y", 0.2461, 0.0193, 0.8286], ["O", 0.7453, 0.319, 0.8207], ["O", 0.9011, 0.0469, 0.7254], ["O", 0.8814, 0.9737, 0.7801], ["O", 0.0063, 0.9749, 0.6157]]}, "structure_after_r2scan": {"lattice_angstrom": [[9.567, 5.524, 0.0], [-9.567, 5.524, 0.0], [0.0, 0.0, 48.521]], "sites_fractional": [["Ga", 0.006, 0.4994, 0.5782], ["Ga", 0.1693, 0.8254, 0.5802], ["Ga", 0.0015, 0.9967, 0.5778], ["Ga", 0.1591, 0.3272, 0.5783], ["Ga", 0.3399, 0.6684, 0.5786], ["Ga", 0.3295, 0.1628, 0.58], ["Ga", 0.4906, 0.4932, 0.5767], ["Ga", 0.6693, 0.8252, 0.5795], ["Ga", 0.5023, 0.0048, 0.5805], ["Ga", 0.6665, 0.3381, 0.5799], ["Ga", 0.8354, 0.6659, 0.57], ["Ga", 0.8312, 0.1673, 0.5785], ["N", 0.1708, 0.6649, 0.5648], ["N", 0.3317, 0.9969, 0.5664], ["N", 0.1666, 0.1635, 0.5648], ["N", 0.327, 0.4963, 0.5645], ["N", 0.5076, 0.8383, 0.5659], ["N", 0.4976, 0.3285, 0.5655], ["N", 0.6638, 0.6588, 0.5639], ["N", 0.8331, 0.9976, 0.566], ["N", 0.6666, 0.172, 0.5657], ["N", 0.836, 0.4984, 0.5651], ["N", 0.0046, 0.8313, 0.5646], ["N", 0.9967, 0.3308, 0.5642], ["Ga", 0.1676, 0.6668, 0.525], ["Ga", 0.3336, 0.9999, 0.5259], ["Ga", 0.1677, 0.1671, 0.525], ["Ga", 0.3313, 0.4995, 0.5248], ["Ga", 0.501, 0.8349, 0.5256], ["Ga", 0.4994, 0.3316, 0.5252], ["Ga", 0.6643, 0.6661, 0.5236], ["Ga", 0.833, 0.0001, 0.5254], ["Ga", 0.6663, 0.167, 0.5255], ["Ga", 0.8335, 0.497, 0.5242], ["Ga", 0.0035, 0.8356, 0.524], ["Ga", 0.9998, 0.3327, 0.5247], ["N", 0.0, 0.5, 0.5115], ["N", 0.1667, 0.8333, 0.5115], ["N", 0.0, 0.0, 0.5115], ["N", 0.1667, 0.3333, 0.5115], ["N", 0.3333, 0.6667, 0.5115], ["N", 0.3333, 0.1667, 0.5115], ["N", 0.5, 0.5, 0.5115], ["N", 0.6667, 0.8333, 0.5115], ["N", 0.5, 0.0, 0.5115], ["N", 0.6667, 0.3333, 0.5115], ["N", 0.8333, 0.6667, 0.5115], ["N", 0.8333, 0.1667, 0.5115], ["Ga", 0.0, 0.5, 0.4712], ["Ga", 0.1667, 0.8333, 0.4712], ["Ga", 0.0, 0.0, 0.4712], ["Ga", 0.1667, 0.3333, 0.4712], ["Ga", 0.3333, 0.6667, 0.4712], ["Ga", 0.3333, 0.1667, 0.4712], ["Ga", 0.5, 0.5, 0.4712], ["Ga", 0.6667, 0.8333, 0.4712], ["Ga", 0.5, 0.0, 0.4712], ["Ga", 0.6667, 0.3333, 0.4712], ["Ga", 0.8333, 0.6667, 0.4712], ["Ga", 0.8333, 0.1667, 0.4712], ["N", 0.1667, 0.6667, 0.458], ["N", 0.3333, 1.0, 0.458], ["N", 0.1667, 0.1667, 0.458], ["N", 0.3333, 0.5, 0.458], ["N", 0.5, 0.8333, 0.458], ["N", 0.5, 0.3333, 0.458], ["N", 0.6667, 0.6667, 0.458], ["N", 0.8333, 1.0, 0.458], ["N", 0.6667, 0.1667, 0.458], ["N", 0.8333, 0.5, 0.458], ["N", 0.0, 0.8333, 0.458], ["N", 1.0, 0.3333, 0.458], ["Ga", 0.1667, 0.6667, 0.4177], ["Ga", 0.3333, 1.0, 0.4177], ["Ga", 0.1667, 0.1667, 0.4177], ["Ga", 0.3333, 0.5, 0.4177], ["Ga", 0.5, 0.8333, 0.4177], ["Ga", 0.5, 0.3333, 0.4177], ["Ga", 0.6667, 0.6667, 0.4177], ["Ga", 0.8333, 1.0, 0.4177], ["Ga", 0.6667, 0.1667, 0.4177], ["Ga", 0.8333, 0.5, 0.4177], ["Ga", 0.0, 0.8333, 0.4177], ["Ga", 1.0, 0.3333, 0.4177], ["N", 0.0, 0.5, 0.4045], ["N", 0.1667, 0.8333, 0.4045], ["N", 0.0, 0.0, 0.4045], ["N", 0.1667, 0.3333, 0.4045], ["N", 0.3333, 0.6667, 0.4045], ["N", 0.3333, 0.1667, 0.4045], ["N", 0.5, 0.5, 0.4045], ["N", 0.6667, 0.8333, 0.4045], ["N", 0.5, 0.0, 0.4045], ["N", 0.6667, 0.3333, 0.4045], ["N", 0.8333, 0.6667, 0.4045], ["N", 0.8333, 0.1667, 0.4045], ["Ga", 0.0, 0.5, 0.3641], ["Ga", 0.1667, 0.8333, 0.3641], ["Ga", 0.0, 0.0, 0.3641], ["Ga", 0.1667, 0.3333, 0.3641], ["Ga", 0.3333, 0.6667, 0.3641], ["Ga", 0.3333, 0.1667, 0.3641], ["Ga", 0.5, 0.5, 0.3641], ["Ga", 0.6667, 0.8333, 0.3641], ["Ga", 0.5, 0.0, 0.3641], ["Ga", 0.6667, 0.3333, 0.3641], ["Ga", 0.8333, 0.6667, 0.3641], ["Ga", 0.8333, 0.1667, 0.3641], ["N", 0.1667, 0.6667, 0.351], ["N", 0.3333, 1.0, 0.351], ["N", 0.1667, 0.1667, 0.351], ["N", 0.3333, 0.5, 0.351], ["N", 0.5, 0.8333, 0.351], ["N", 0.5, 0.3333, 0.351], ["N", 0.6667, 0.6667, 0.351], ["N", 0.8333, 1.0, 0.351], ["N", 0.6667, 0.1667, 0.351], ["N", 0.8333, 0.5, 0.351], ["N", 0.0, 0.8333, 0.351], ["N", 1.0, 0.3333, 0.351], ["H", 0.3333, 1.0, 0.3299], ["H", 0.1667, 0.1667, 0.3299], ["H", 0.3333, 0.5, 0.3299], ["H", 0.5, 0.8333, 0.3299], ["H", 0.6667, 0.6667, 0.3299], ["H", 0.6667, 0.1667, 0.3299], ["H", 0.8333, 0.5, 0.3299], ["H", 0.0, 0.8333, 0.3299], ["H", 1.0, 0.3333, 0.3299], ["Ga", 0.0007, 0.5024, 0.0059], ["Ga", 0.1629, 0.8333, 0.9995], ["Ga", 0.008, 0.0075, 0.0002], ["Ga", 0.172, 0.3399, 0.9998], ["Ga", 0.337, 0.6698, 0.9976], ["Ga", 0.3351, 0.1661, 0.0045], ["Ga", 0.498, 0.499, 0.9979], ["Ga", 0.6669, 0.8353, 0.0062], ["Ga", 0.4992, 0.0108, 0.9958], ["Ga", 0.6703, 0.3372, 0.9964], ["Ga", 0.8326, 0.6746, 0.9985], ["Ga", 0.8296, 0.1685, 0.9978], ["N", 0.1703, 0.6684, 0.0131], ["N", 0.3291, 0.9976, 0.014], ["N", 0.1727, 0.1748, 0.0144], ["N", 0.3379, 0.5067, 0.0131], ["N", 0.5007, 0.8404, 0.0121], ["N", 0.5037, 0.3351, 0.0123], ["N", 0.6631, 0.6657, 0.0135], ["N", 0.8361, 0.0042, 0.0127], ["N", 0.6682, 0.1725, 0.0125], ["N", 0.8343, 0.5067, 0.0124], ["N", 0.9987, 0.8364, 0.0136], ["N", 0.9989, 0.3333, 0.013], ["Ga", 0.1689, 0.6683, 0.0536], ["Ga", 0.333, 0.9989, 0.0537], ["Ga", 0.1674, 0.1679, 0.0541], ["Ga", 0.3344, 0.5014, 0.0528], ["Ga", 0.4981, 0.8346, 0.053], ["Ga", 0.5017, 0.3344, 0.053], ["Ga", 0.6659, 0.6649, 0.0537], ["Ga", 0.8352, 0.0022, 0.0536], ["Ga", 0.6664, 0.1673, 0.0522], ["Ga", 0.8315, 0.5005, 0.0532], ["Ga", 0.9998, 0.8334, 0.0531], ["Ga", 0.9996, 0.3317, 0.0535], ["N", 0.0, 0.5, 0.0667], ["N", 0.1667, 0.8333, 0.0667], ["N", 0.0, 0.0, 0.0667], ["N", 0.1667, 0.3333, 0.0667], ["N", 0.3333, 0.6667, 0.0667], ["N", 0.3333, 0.1667, 0.0667], ["N", 0.5, 0.5, 0.0667], ["N", 0.6667, 0.8333, 0.0667], ["N", 0.5, 0.0, 0.0667], ["N", 0.6667, 0.3333, 0.0667], ["N", 0.8333, 0.6667, 0.0667], ["N", 0.8333, 0.1667, 0.0667], ["Ga", 0.0, 0.5, 0.1071], ["Ga", 0.1667, 0.8333, 0.1071], ["Ga", 0.0, 0.0, 0.1071], ["Ga", 0.1667, 0.3333, 0.1071], ["Ga", 0.3333, 0.6667, 0.1071], ["Ga", 0.3333, 0.1667, 0.1071], ["Ga", 0.5, 0.5, 0.1071], ["Ga", 0.6667, 0.8333, 0.1071], ["Ga", 0.5, 0.0, 0.1071], ["Ga", 0.6667, 0.3333, 0.1071], ["Ga", 0.8333, 0.6667, 0.1071], ["Ga", 0.8333, 0.1667, 0.1071], ["N", 0.1667, 0.6667, 0.1202], ["N", 0.3333, 1.0, 0.1202], ["N", 0.1667, 0.1667, 0.1202], ["N", 0.3333, 0.5, 0.1202], ["N", 0.5, 0.8333, 0.1202], ["N", 0.5, 0.3333, 0.1202], ["N", 0.6667, 0.6667, 0.1202], ["N", 0.8333, 1.0, 0.1202], ["N", 0.6667, 0.1667, 0.1202], ["N", 0.8333, 0.5, 0.1202], ["N", 0.0, 0.8333, 0.1202], ["N", 1.0, 0.3333, 0.1202], ["Ga", 0.1667, 0.6667, 0.1606], ["Ga", 0.3333, 1.0, 0.1606], ["Ga", 0.1667, 0.1667, 0.1606], ["Ga", 0.3333, 0.5, 0.1606], ["Ga", 0.5, 0.8333, 0.1606], ["Ga", 0.5, 0.3333, 0.1606], ["Ga", 0.6667, 0.6667, 0.1606], ["Ga", 0.8333, 1.0, 0.1606], ["Ga", 0.6667, 0.1667, 0.1606], ["Ga", 0.8333, 0.5, 0.1606], ["Ga", 0.0, 0.8333, 0.1606], ["Ga", 1.0, 0.3333, 0.1606], ["N", 0.0, 0.5, 0.1738], ["N", 0.1667, 0.8333, 0.1738], ["N", 0.0, 0.0, 0.1738], ["N", 0.1667, 0.3333, 0.1738], ["N", 0.3333, 0.6667, 0.1738], ["N", 0.3333, 0.1667, 0.1738], ["N", 0.5, 0.5, 0.1738], ["N", 0.6667, 0.8333, 0.1738], ["N", 0.5, 0.0, 0.1738], ["N", 0.6667, 0.3333, 0.1738], ["N", 0.8333, 0.6667, 0.1738], ["N", 0.8333, 0.1667, 0.1738], ["Ga", 0.0, 0.5, 0.2141], ["Ga", 0.1667, 0.8333, 0.2141], ["Ga", 0.0, 0.0, 0.2141], ["Ga", 0.1667, 0.3333, 0.2141], ["Ga", 0.3333, 0.6667, 0.2141], ["Ga", 0.3333, 0.1667, 0.2141], ["Ga", 0.5, 0.5, 0.2141], ["Ga", 0.6667, 0.8333, 0.2141], ["Ga", 0.5, 0.0, 0.2141], ["Ga", 0.6667, 0.3333, 0.2141], ["Ga", 0.8333, 0.6667, 0.2141], ["Ga", 0.8333, 0.1667, 0.2141], ["N", 0.1667, 0.6667, 0.2273], ["N", 0.3333, 1.0, 0.2273], ["N", 0.1667, 0.1667, 0.2273], ["N", 0.3333, 0.5, 0.2273], ["N", 0.5, 0.8333, 0.2273], ["N", 0.5, 0.3333, 0.2273], ["N", 0.6667, 0.6667, 0.2273], ["N", 0.8333, 1.0, 0.2273], ["N", 0.6667, 0.1667, 0.2273], ["N", 0.8333, 0.5, 0.2273], ["N", 0.0, 0.8333, 0.2273], ["N", 1.0, 0.3333, 0.2273], ["H", 0.3333, 1.0, 0.2483], ["H", 0.1667, 0.1667, 0.2483], ["H", 0.3333, 0.5, 0.2483], ["H", 0.5, 0.8333, 0.2483], ["H", 0.6667, 0.6667, 0.2483], ["H", 0.6667, 0.1667, 0.2483], ["H", 0.8333, 0.5, 0.2483], ["H", 0.0, 0.8333, 0.2483], ["H", 1.0, 0.3333, 0.2483], ["O", 0.683, 0.1367, 0.7429], ["O", 0.2095, 0.666, 0.8968], ["Dy", 0.0678, 0.4359, 0.8844], ["Dy", 0.1676, 0.3179, 0.7022], ["O", 0.5532, 0.3155, 0.7775], ["Dy", 0.3853, 0.8301, 0.8721], ["Y", 0.6784, 0.528, 0.9317], ["O", 0.4024, 0.0341, 0.8583], ["O", 0.6266, 0.4559, 0.8511], ["O", 0.1771, 0.117, 0.7942], ["N", 0.2317, 0.6603, 0.7839], ["Y", 0.8086, 0.8572, 0.6941], ["O", 0.3751, 0.0041, 0.7925], ["O", 0.0108, 0.4992, 0.6157], ["O", 0.8259, 0.1726, 0.6164], ["O", 0.1428, 0.8098, 0.9628], ["O", 0.1265, 0.2906, 0.615], ["O", 0.3198, 0.1592, 0.6186], ["O", 0.346, 0.6804, 0.9598], ["Y", 0.1919, 0.4934, 0.7551], ["O", 0.7062, 0.7193, 0.7336], ["O", 0.6938, 0.6782, 0.8061], ["O", 0.8481, 0.2845, 0.8986], ["O", 0.7459, 0.8346, 0.8651], ["O", 0.1893, 0.1734, 0.7333], ["Dy", 0.3435, 0.1668, 0.7645], ["O", 0.5728, 0.2795, 0.9032], ["Dy", 0.9836, 0.6442, 0.7034], ["Dy", 0.0172, 0.1355, 0.7607], ["Y", 0.3947, 0.8156, 0.8082], ["O", 0.1763, 0.3545, 0.9632], ["O", 0.0289, 0.8152, 0.7371], ["O", 0.6991, 0.3677, 0.9594], ["Dy", 0.6934, 0.4732, 0.8084], ["Y", 0.8483, 0.741, 0.7681], ["O", 0.9989, 0.8319, 0.6781], ["O", 0.5031, 0.3851, 0.6648], ["Y", 0.5001, 0.1939, 0.6463], ["Y", 0.3533, 0.1383, 0.889], ["Y", 0.642, 0.5758, 0.6391], ["O", 0.1707, 0.3467, 0.9081], ["O", 0.2032, 0.929, 0.9068], ["Y", 0.5773, 0.6178, 0.8607], ["Y", 0.1696, 0.0069, 0.7072], ["O", 0.3643, 0.6871, 0.6156], ["Dy", 0.0432, 0.722, 0.8788], ["Dy", 0.95, 0.1011, 0.6385], ["O", 0.3282, 0.043, 0.6727], ["N", 0.1785, 0.6541, 0.7212], ["Dy", 0.1278, 0.2531, 0.8247], ["Y", 0.9757, 0.9973, 0.8702], ["Dy", 0.666, 0.1877, 0.9335], ["Y", 0.4823, 0.01, 0.7022], ["Y", 0.728, 0.3354, 0.8665], ["Y", 0.8123, 0.306, 0.7135], ["Y", 0.5759, 0.5148, 0.7121], ["Y", 0.3673, 0.6623, 0.7005], ["Dy", 0.0598, 0.5587, 0.8174], ["O", 0.6276, 0.6638, 0.6776], ["Y", 0.3453, 0.5095, 0.9345], ["N", 0.4794, 0.0367, 0.9594], ["Dy", 0.6145, 0.1542, 0.7865], ["O", 0.5186, 0.0315, 0.6181], ["O", 0.0465, 0.0395, 0.9642], ["O", 0.2459, 0.4826, 0.6671], ["Y", 0.3003, 0.3465, 0.6421], ["O", 0.6806, 0.3802, 0.6186], ["O", 0.8276, 0.1676, 0.9603], ["O", 0.2141, 0.1506, 0.8567], ["O", 0.4672, 0.4812, 0.6138], ["O", 0.6606, 0.2004, 0.6768], ["O", 0.3871, 0.8101, 0.6671], ["Dy", 0.6843, 0.9277, 0.7489], ["O", 0.8124, 0.6989, 0.9621], ["O", 0.0133, 0.3203, 0.7286], ["O", 0.4934, 0.7636, 0.8426], ["O", 0.216, 0.7678, 0.8378], ["O", 0.5265, 0.9279, 0.9071], ["O", 0.7651, 0.9722, 0.6632], ["O", 0.1614, 0.8016, 0.6179], ["O", 0.6707, 0.7808, 0.616], ["O", 0.0847, 0.324, 0.7854], ["O", 0.9415, 0.5175, 0.8589], ["O", 0.0282, 0.8591, 0.8491], ["Y", 0.3237, 0.8484, 0.9375], ["O", 0.1302, 0.1554, 0.6683], ["Dy", 0.1964, 0.6334, 0.6426], ["Y", 0.5624, 0.8775, 0.6387], ["N", 0.359, 0.4811, 0.7244], ["O", 0.9523, 0.4694, 0.6754], ["O", 0.5281, 0.8548, 0.7182], ["O", 0.7763, 0.4848, 0.7186], ["N", 0.9114, 0.9811, 0.9136], ["Y", 0.6819, 0.854, 0.9078], ["Dy", 0.7398, 0.8915, 0.8196], ["Dy", 0.2122, 0.808, 0.7536], ["O", 0.6127, 0.949, 0.7917], ["O", 0.4962, 0.4864, 0.9607], ["O", 0.9259, 0.088, 0.835], ["O", 0.8816, 0.6675, 0.9089], ["N", 0.3394, 0.0175, 0.7323], ["N", 0.55, 0.6171, 0.906], ["Y", 0.0091, 0.1844, 0.9371], ["O", 0.1347, 0.4342, 0.8429], ["Y", 0.154, 0.9574, 0.642], ["O", 0.9083, 0.6009, 0.7918], ["Y", 0.9969, 0.8562, 0.9374], ["Y", 0.8398, 0.3492, 0.6405], ["Y", 0.2256, 0.9901, 0.8285], ["O", 0.724, 0.2912, 0.8208], ["O", 0.8776, 0.0197, 0.7244], ["O", 0.8569, 0.9364, 0.7792], ["O", 0.9992, 0.97, 0.6152]]}, "definitions": "The barrier for holes is the channel's valence edge less the insulator's, and that for electrons is the insulator's conduction edge less the channel's. By our own rule, the glass's valence edge passes over one filled level for every 20 anions, which in oxides usually puts it 0.2 to 0.7 eV under the highest, and with nitrogen can put it further. Its conduction edge passes over up to as many empty levels that are spread over fewer than ten atoms.", "run_times": ["r²SCAN and HSE06 on the channel's crystal in our DFT code (4 atoms): 11 s on 16 vCPUs (Intel Xeon).", "melt, quench and vibrations of the glass with PET-MAD, 6 runs (97 atoms): 1,072 to 1,913 s each on 4 vCPUs (AMD EPYC, Intel Xeon).", "r²SCAN relaxation of the glass in our DFT code, 6 runs (97 atoms): 138 to 640 s each on 16 vCPUs (AMD EPYC, Intel Xeon).", "levels of the glass in our DFT code, once with HSE06 and twice with dielectric-dependent PBE0, 6 runs (97 atoms): 222 to 451 s each on 16 vCPUs (AMD EPYC, Intel Xeon).", "melt and quench of the insulator on the channel with PET-MAD, 10 runs (281 atoms): 1,366 to 1,872 s each on 16 vCPUs (AMD EPYC, Intel Xeon).", "r²SCAN relaxation of the stack in our DFT code, 10 runs (371 atoms): 379 to 1,293 s each on 16 vCPUs (AMD EPYC, Intel Xeon)."]}